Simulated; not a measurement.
{"formula": "Na2SrHgSb2", "space_group": "Pmc2_1", "property": "refractive index and optical absorption", "method": {"name": "r²SCAN+rVV10 by independent particles, moved to HSE06's gap, without excitons, local fields, phonons or spin–orbit coupling", "program": "dft"}, "notes": ["The remaining notes are on the crystal's structure and ground state.", "With spin–orbit coupling a gap in r²SCAN+rVV10 is usually too narrow, so it needn't be nearer the real one than the gap without."], "caution": "Some of these results are doubtful; see the notes after them.", "structure": {"cell": {"a": 4.741, "b": 9.076, "c": 8.077}, "sites": [["Na", "2a", 0, 0.1682, 0], ["Na", "2b", 0.5, 0.076, 0.3272], ["Sr", "2a", 0, 0.4451, 0.3735], ["Hg", "2b", 0.5, 0.3129, 0.7137], ["Sb", "2a", 0, 0.1531, 0.6173], ["Sb", "2b", 0.5, 0.3713, 0.0902]], "relaxed_in": "r²SCAN+rVV10", "starting_structure": "a calculated one from the Alexandria database"}, "values": {"refractive_index_at_589_nm": null, "onset_of_direct_absorption_at_1_per_μm_eV": null}, "ground_state": {"method": "r²SCAN+rVV10", "program": "dft", "energy_above_hull_meV_per_atom": 0, "magnetic_order": "none"}, "notes_on_the_results": {"notes": ["The unshifted direct gap is under 0.15 eV. The dipoles grow as one over that gap, and a shift doesn't shrink them, so the absorption near the edge can be far too high. So none of the figures in these notes is given as a value.", "Optical spectrum by independent particles, in the DFT code with r²SCAN+rVV10, without excitons, local fields, phonons or spin–orbit coupling. Every transition is moved up by 0.16 eV, which makes the least direct gap 0.27 eV, as in HSE06. That is also its band gap.", "The transition across r²SCAN+rVV10's least direct gap, at Γ, is allowed: its Kane energy 2|p|²/m is 1.04 eV, as a mean over polarisations (3.1 along a, 0.00 along b and 0.00 along c). Another strong one lies only 0.14 eV higher, and isn't counted.", "Averaged over polarisations, absorption reaches 1 per μm (10⁴ cm⁻¹) at 0.44 eV, which is 0.17 eV above the band gap of 0.27 eV, and 10 per μm at 1.58 eV. At 589 nm (2.10 eV) it is 35 per μm.", "Some polarisation reaches 1 per μm at 0.29 eV, and at 0.64 eV all of them do, a spread of 0.35 eV. By axis, it is first reached at 0.29 eV along a, 0.64 eV along b and 0.44 eV along c.", "Up to 7 eV, the mean ε₂, smoothed by 0.1 eV, has peaks of 15 at 2.2 eV and 14 at 3.6 eV.", "With the ions held, the mean permittivity is 13.68 in the static limit, for a long-wave index of 3.70 and a birefringence of 0.369. At 589 nm the mean refractive index is 4.29 (4.71 along a, 4.05 along b and 4.07 along c), with a birefringence of 0.658. That photon's energy lies above the direct gap, so the index there is the real part of a complex one, and can change fast with the wavelength. The mean index doesn't rise from 656 nm to 486, where it is 4.41 and 3.37, so it has no Abbe number.", "Sunlight (AM1.5G) offers 69.0 mA/cm² above the band gap of 0.27 eV, of which a film 500 nm thick on a mirror, with no reflection at its front, absorbs 65.4. With only the radiative loss of a perfect absorber with that gap, the film's efficiency would be 3.4%.", "The shift exceeds the gap that it corrects, so the strength of the absorption near the edge is uncertain. If p, d or f levels of Hg and Sb form a band edge, spin–orbit coupling mixes them, which can shrink the spread between polarisations.", "The remaining notes are on the crystal's structure and ground state.", "In r²SCAN+rVV10, a gap as narrow as this crystal's is often half the real one, or less."], "on_the_method": {"known_error": "Our tests don't cover a spectrum that fails its checks."}}, "run_times": {"this_property": ["HSE06 single point with band energies, 3 runs (12 atoms, 54 k-points): from 30 s to 38 s (both of those: bands at 5 k-points) on 16 vCPUs (AMD EPYC), summing to 1.7 min.", "r²SCAN+rVV10 single point with independent-particle optics (12 atoms, 108 k-points, 150 bands, k·p interpolation between the k-points): 2.0 min on 4 vCPUs (Intel Xeon).", "r²SCAN+rVV10 single point with independent-particle optics (12 atoms, 108 k-points, 1 k-point for the optics, 26 empty bands): 66 s on 4 vCPUs (Intel Xeon).", "Together these used 39 vCPU-minutes."]}}